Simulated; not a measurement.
{"subject": "Diffusion of Ta in place of Cu, with one Cu vacancy, along the (112)[1-10] symmetric tilt boundary of CuAl2 (θ phase)", "series": ["Vacancies, alone or with a guest, diffusing along the (112)[1-10] symmetric tilt boundary of CuAl2 (θ phase), in which the moving element changes", "Diffusion of Ta in place of Cu, with one Cu vacancy, along grain boundaries of CuAl2 (θ phase), in which the boundary changes"], "method": "Plane-wave PAW r²SCAN, at a cutoff of 450 eV, with no spin–orbit coupling, zero-point energy, tunnelling or entropy. The periodic cell has 138 sites and one defect, 9.8 Å from its images. Its size is fixed, as are the atoms at its second boundary, 12.1 Å away. The perfect crystal's cell has 96 sites, and meshes that are about as dense. A learned potential proposed the defect's forms and the hops between them, some of several atoms at once, within about 4.5 Å of the boundary. An optimiser of ours then relaxed on r²SCAN's forces the forms that might be lowest, and the forms and saddles of the lowest routes, aiming at 0.03 eV/Å, on 6 k-points and with a Gaussian smearing of 0.25 eV. It passed by those of the host's hops that the potential, corrected by the case's DFT results, put about 0.3 eV or more under their route's top. For some lesser hop it found only a path that stays under the route's top, and no saddle. Hops in which atoms pass from site to site in a ring round the cell, or that take an antisite about half its width from the rest of the defect, were left out. Each relaxed hop was traced from end to end, in steps that move no atom by more than about 1 Å, so a short one may have no points but its ends and its top. No frequencies were calculated. Each energy is a single point on 31 k-points, with a search for lower electronic states, extrapolated from a smearing of 0.15 eV. There the program solves a few k-points and interpolates to the rest, and the search's trials take a coarser mesh. The other methods are such single points on r²SCAN's deciding structures, on 31 k-points, scaled to their own volume of CuAl2: PBEsol (360 eV, lengths × 1.0011) and RPBE (360 eV, lengths × 1.0199). Lengths, charges and moments are r²SCAN's. A route is a chain of hops that carries Ta on without end, at least partly along the named direction, and its migration barrier is its highest point over that defect's lowest form. A guest and its vacancy or extra atom travel together, within about half the cell's width, so routes on which they part are left out. Of the host's atoms only Cu was sent from site to site, so forms and routes with antisites weren't sought, though any that turned up count. They could raise or lower the barrier. Each migration barrier counts from the lowest state in its own cell, so where the boundary binds the mover it can have a higher one than the crystal and still carry more.", "known_errors": "In random cases without a gap, a second search, twice as hard and on another potential, changed the easiest direction's value by 0.03 eV on average (2% of the mean value), and by over 0.1 eV in 4 of 32, and the other direction's by 0.02 eV on average (1% of the mean value), and by over 0.1 eV in 3 of 32. In tests, mostly of metals' grain boundaries, a new search in a cell of about twice the area changed the easiest direction's value by 0.15 eV on average (8% of the mean value), and by over 0.1 eV in 7 of 12, and the other direction's by 0.13 eV on average (6% of the mean value), and by over 0.1 eV in 3 of 11. One ordered boundary or interface at 0 K isn't a real one, which is more disordered and has many routes. ", "lab_check": "Too few measurements could be compared to pass or fail our migration barriers in conducting compounds. The mean error of r²SCAN was 1.56 eV for 3 loosely measured activation energies of guests in films of TiN (205% of their size, with all of ours too high). Such measurements disagree widely, and a film may have open gaps between its grains.", "clean_boundary": {"method": "r²SCAN", "crystal": "θ phase", "disorientation_deg": 59.03, "energy_J_m2": 0.232, "excess_volume_A": 0.06, "roomiest_hole_radius_A": 2.33, "roomiest_hole_radius_in_the_bulk_A": 1.85, "repeat_in_coincidence_cells": 2, "found_by": "A search of 14,672 trials on interatomic potentials, ranked by the learned PET-MAD, varied the grains' slide, the boundary's number of atoms and its repeat, at the crystal's composition. r²SCAN relaxed the lowest candidates, and this is the lowest of those that ended soundly, or the simplest that ties with it."}, "doubts": ["At the boundary a lone Cu vacancy's lowest route passes through antisites in r²SCAN. Those weren't sought systematically beside the guest, so the guest's barrier may be too high, and its values don't compare with that vacancy's.", "Some of these results are doubtful; see the notes after them."], "in_the_perfect_crystal": [{"defect": "Ta in place of Cu, with one Cu vacancy", "searched": {"PET-MAD": {"starts": 111, "forms": 49, "paths": 288}, "r²SCAN": {"forms": 10, "paths": 6, "further_tops_looked_at": 1}}, "forms": [{"form": "A", "Ta": {"neighbours_A": {"Al": [2.6, 2.72, 2.72, 2.81, 2.81, 2.9, 2.9, 2.91, 2.91, 3.26], "Cu": [2.98, 2.98]}, "next_atom_beyond_those_A": 3.39, "Voronoi_volume_A3": 16.5, "from_the_nearest_Cu_site_A": 3.02, "moment_muB": -0.0}, "antisites": ["Al on Cu, 2.6 Å from the empty site"], "atoms_between_sites": ["Al", "Al", "Ta"], "element_of_the_empty_site": "Al", "emptiest_Cu_site_before_it_was_emptied": {"neighbours_A": {"Cu": [2.4, 2.4], "Al": [2.56, 2.56, 2.56, 2.56, 2.56, 2.56, 2.56, 2.56]}, "next_atom_beyond_those_A": 4.24, "Voronoi_volume_A3": 12.1}, "nearest_atom_to_that_site_now_A": 0.7, "Ta_to_that_A": 3.04, "host_atoms_well_off_their_sites": 2, "over_the_lowest_form_eV": {"r²SCAN": 0.0}}, {"form": "B", "Ta": {"neighbours_A": {"Al": [2.63, 2.76, 2.85, 2.86, 2.89, 2.89, 2.98, 3.0, 3.09, 3.24], "Cu": [2.86, 2.87, 2.89]}, "next_atom_beyond_those_A": 3.56, "Voronoi_volume_A3": 17.0, "from_the_nearest_Cu_site_A": 2.81, "moment_muB": -0.0}, "antisites": ["Al on Cu, 6.5 Å from the empty site"], "atoms_between_sites": ["Ta"], "element_of_the_empty_site": "Cu", "emptiest_Cu_site_before_it_was_emptied": {"neighbours_A": {"Cu": [2.4, 2.4], "Al": [2.56, 2.56, 2.56, 2.56, 2.56, 2.56, 2.56, 2.56]}, "next_atom_beyond_those_A": 4.24, "Voronoi_volume_A3": 12.1}, "nearest_atom_to_that_site_now_A": 0.06, "Ta_to_that_A": 2.81, "host_atoms_well_off_their_sites": 1, "over_the_lowest_form_eV": {"r²SCAN": 0.0}}, {"form": "C", "Ta": {"neighbours_A": {"Al": [2.63, 2.77, 2.86, 2.87, 2.87, 2.88, 2.98, 3.0, 3.11, 3.23], "Cu": [2.86, 2.87, 2.88]}, "next_atom_beyond_those_A": 3.57, "Voronoi_volume_A3": 17.0, "from_the_nearest_Cu_site_A": 2.82, "moment_muB": -0.0}, "antisites": ["Al on Cu, 6.0 Å from the empty site"], "atoms_between_sites": ["Ta"], "element_of_the_empty_site": "Cu", "emptiest_Cu_site_before_it_was_emptied": {"neighbours_A": {"Cu": [2.4, 2.4], "Al": [2.56, 2.56, 2.56, 2.56, 2.56, 2.56, 2.56, 2.56]}, "next_atom_beyond_those_A": 4.24, "Voronoi_volume_A3": 12.1}, "nearest_atom_to_that_site_now_A": 0.06, "Ta_to_that_A": 2.82, "host_atoms_well_off_their_sites": 1, "over_the_lowest_form_eV": {"r²SCAN": 0.02}}, {"form": "D", "Ta": {"neighbours_A": {"Cu": [2.46, 2.46], "Al": [2.64, 2.64, 2.66, 2.67, 2.69, 2.69, 2.72, 2.72]}, "next_atom_beyond_those_A": 4.14, "Voronoi_volume_A3": 13.8, "from_the_nearest_Cu_site_A": 0.16, "Bader_charge_e": -1.36, "moment_muB": -0.0}, "emptiest_Cu_site_before_it_was_emptied": {"neighbours_A": {"Cu": [2.4, 2.4], "Al": [2.56, 2.56, 2.56, 2.56, 2.56, 2.56, 2.56, 2.56]}, "next_atom_beyond_those_A": 4.24, "Voronoi_volume_A3": 12.1}, "nearest_atom_to_that_site_now_A": 2.37, "Ta_to_that_A": 4.08, "over_the_lowest_form_eV": {"r²SCAN": 1.16}}], "main_hops": [{"hop": 1, "between_forms": ["A", "D"], "atoms_that_move_A": [["Ta", 2.92], ["Al", 2.15], ["Al", 1.99], ["Al", 0.86]], "Ta_at_the_top": {"neighbours_A": {"Cu": [2.46, 2.58], "Al": [2.63, 2.65, 2.67, 2.67, 2.68, 2.8, 2.83, 2.87]}, "next_atom_beyond_those_A": 3.53, "Voronoi_volume_A3": 14.8, "Bader_charge_e": -1.1, "moment_muB": 0.0}, "top_over_its_two_ends_eV": {"r²SCAN": [1.28, 0.12]}, "top_over_the_lowest_form_eV": {"r²SCAN": 1.28}}], "lowest_route_in_any_direction": {"hops_in_a_repeat": 12, "repeat_A": 4.8, "highest_hop": 1, "migration_barrier_eV": {"r²SCAN": 1.28, "PBEsol": 1.0, "RPBE": 0.96}}}], "at_the_boundary": [{"defect": "Ta in place of Cu, with one Cu vacancy", "searched": {"PET-MAD": {"starts": 716, "forms": 655, "paths": 421}, "r²SCAN": {"forms": 45, "paths": 18, "further_tops_looked_at": 8}}, "forms": [{"form": "A", "Ta": {"height_A": 0.17, "neighbours_A": {"Al": [2.59, 2.68, 2.74, 2.75, 2.78, 2.83, 2.86, 2.9, 2.92, 3.06], "Cu": [2.6, 2.83]}, "next_atom_beyond_those_A": 3.4, "Voronoi_volume_A3": 15.3, "from_the_nearest_Cu_site_A": 0.5, "moment_muB": 0.0}, "emptiest_Cu_site_before_it_was_emptied": {"height_A": 0.21, "neighbours_A": {"Al": [2.39, 2.44, 2.45, 2.52, 2.56, 2.6, 2.69], "Cu": [2.52, 2.74, 2.98]}, "next_atom_beyond_those_A": 3.19, "Voronoi_volume_A3": 13.1}, "nearest_atom_to_that_site_now_A": 2.09, "Ta_to_that_A": 3.45, "over_the_lowest_form_eV": {"r²SCAN": 0.0}}, {"form": "B", "Ta": {"height_A": 1.19, "neighbours_A": {"Cu": [2.7, 2.73, 3.05], "Al": [2.73, 2.73, 2.77, 2.8, 2.87, 2.92, 2.93, 2.97, 3.13, 3.15, 3.2, 3.37]}, "next_atom_beyond_those_A": 4.28, "Voronoi_volume_A3": 16.2, "from_the_nearest_Cu_site_A": 2.43, "moment_muB": 0.0}, "antisites": ["Ta on Al, 4.4 Å from the empty site"], "atoms_between_sites": ["Al", "Al", "Al", "Al", "Al", "Cu"], "element_of_the_empty_site": "Al", "emptiest_Cu_site_before_it_was_emptied": {"height_A": 0.03, "neighbours_A": {"Al": [2.43, 2.46, 2.58, 2.59, 2.62, 2.66, 2.77], "Cu": [2.48, 2.72]}, "next_atom_beyond_those_A": 3.1, "Voronoi_volume_A3": 13.8}, "nearest_atom_to_that_site_now_A": 1.22, "Ta_to_that_A": 4.55, "host_atoms_well_off_their_sites": 6, "over_the_lowest_form_eV": {"r²SCAN": 0.0}}, {"form": "C", "Ta": {"height_A": 1.04, "neighbours_A": {"Cu": [2.69, 2.71, 2.9], "Al": [2.77, 2.83, 2.83, 2.86, 2.92, 2.94, 3.05, 3.09, 3.12, 3.16, 3.29, 3.31]}, "next_atom_beyond_those_A": 4.12, "Voronoi_volume_A3": 16.9, "from_the_nearest_Cu_site_A": 2.34, "moment_muB": 0.0}, "antisites": ["Ta on Al, 2.6 Å from the empty site"], "atoms_between_sites": ["Al", "Al", "Al", "Cu"], "element_of_the_empty_site": "Cu", "emptiest_Cu_site_before_it_was_emptied": {"height_A": 0.03, "neighbours_A": {"Al": [2.43, 2.46, 2.58, 2.59, 2.62, 2.66, 2.77], "Cu": [2.48, 2.72]}, "next_atom_beyond_those_A": 3.1, "Voronoi_volume_A3": 13.8}, "nearest_atom_to_that_site_now_A": 1.39, "Ta_to_that_A": 4.49, "host_atoms_well_off_their_sites": 3, "over_the_lowest_form_eV": {"r²SCAN": 0.38}}, {"form": "D", "Ta": {"height_A": 0.23, "neighbours_A": {"Al": [2.56, 2.61, 2.69, 2.73, 2.73, 2.77, 2.79, 2.96, 2.97], "Cu": [2.6, 2.67, 2.94]}, "next_atom_beyond_those_A": 3.73, "Voronoi_volume_A3": 14.7, "from_the_nearest_Cu_site_A": 0.41, "moment_muB": 0.0}, "emptiest_Cu_site_before_it_was_emptied": {"height_A": 0.03, "neighbours_A": {"Al": [2.43, 2.46, 2.58, 2.59, 2.62, 2.66, 2.77], "Cu": [2.48, 2.72]}, "next_atom_beyond_those_A": 3.1, "Voronoi_volume_A3": 13.8}, "nearest_atom_to_that_site_now_A": 1.53, "Ta_to_that_A": 4.07, "host_atoms_well_off_their_sites": 5, "over_the_lowest_form_eV": {"r²SCAN": 1.17}}], "main_hops": [{"hop": 1, "between_forms": ["D", "C"], "atoms_that_move_A": [["Al", 3.08], ["Ta", 2.15], ["Cu", 1.94], ["Al", 0.88], ["Al", 0.87], ["Al", 0.87]], "Ta_at_the_top": {"height_A": 0.21, "neighbours_A": {"Al": [2.52, 2.55, 2.57, 2.7, 2.73, 2.74, 2.82, 2.93, 2.94], "Cu": [2.59, 2.74, 3.0]}, "next_atom_beyond_those_A": 4.03, "Voronoi_volume_A3": 14.6, "moment_muB": 0.0}, "top_over_its_two_ends_eV": {"r²SCAN": [1.24, 2.03]}, "top_over_the_lowest_form_eV": {"r²SCAN": 2.41}}], "lowest_route_along_[1-10]": {"highest_hop": 1, "migration_barrier_eV": {"r²SCAN": 2.41, "PBEsol": 2.37, "RPBE": 1.98}}, "lowest_route_along_[11-1]": {"highest_hop": 1, "migration_barrier_eV": {"r²SCAN": 2.41, "PBEsol": 2.37, "RPBE": 1.98}}}], "result": {"in the perfect crystal": {"migration_barrier_eV": {"r²SCAN": 1.28, "PBEsol": 1.0, "RPBE": 0.96}}, "along [1-10]": {"migration_barrier_eV": {"r²SCAN": 2.41, "PBEsol": 2.37, "RPBE": 1.98}}, "along [11-1]": {"migration_barrier_eV": {"r²SCAN": 2.41, "PBEsol": 2.37, "RPBE": 1.98}}, "easiest_top_over_the_lowest_state_in_the_perfect_crystal_eV": {"r²SCAN": 1.51, "PBEsol": 1.31, "RPBE": 1.14}, "easiest_direction_less_the_perfect_crystal_eV": {"r²SCAN": 1.13, "PBEsol": 1.38, "RPBE": 1.02}, "with_the_segregation_energy_counted": {"about": "That difference plus the segregation energy is the change in the activation energy of the flux that this defect carries, while it's dilute and in equilibrium with the perfect crystal. A strongly bound one soon fills its sites, and then gains less. Another defect may carry more.", "easiest_direction_less_the_perfect_crystal_eV": {"r²SCAN": 0.22, "PBEsol": 0.31, "RPBE": 0.18}, "agreement": "The methods agree on the sign. In r²SCAN, PBEsol and RPBE that flux has a higher activation energy along the boundary. They span 0.13 eV, or 42% of the largest."}, "log10_rates": {"about": "The common logarithm of (kT/h) exp(−E/kT), per second, with that migration barrier as E. The prefactor is assumed, and entropies and correlation are left out, so it may be off by a few powers of ten. It's for a defect that is already there.", "at_100_C": {"easiest direction": {"r²SCAN": -19.7, "PBEsol": -19.1, "RPBE": -13.9, "spread": 5.8}, "perfect crystal": {"r²SCAN": -4.4, "PBEsol": -0.6, "RPBE": -0.1, "spread": 4.3}}, "at_400_C": {"easiest direction": {"r²SCAN": -4.9, "PBEsol": -4.6, "RPBE": -1.7, "spread": 3.2}, "perfect crystal": {"r²SCAN": 3.6, "PBEsol": 5.7, "RPBE": 6.0, "spread": 2.4}}}}, "structures": {"of": "Ta in place of Cu, with one Cu vacancy, at the boundary, relaxed in r²SCAN", "cell_A": [[8.4873, 4.8752, 0.0], [0.0, 9.7504, 0.0], [0.0, 0.0, 24.1337]], "boundary_at_z_A": 12.07, "symbols": "Al Al Al Al Al Al Al Al Al Al Al Al Al Al Al Cu Cu Cu Cu Cu Cu Cu Cu Cu Cu Cu Al Al Al Al Al Al Al Al Al Al Al Al Al Al Al Al Al Al Al Al Al Al Al Al Al Al Al Al Al Al Al Al Al Al Al Al Al Al Al Al Al Al Al Al Al Al Al Al Al Al Al Al Al Al Al Al Al Al Al Al Al Al Al Al Al Al Al Al Al Al Al Al Al Al Al Al Al Cu Cu Cu Cu Cu Cu Cu Cu Cu Cu Cu Cu Cu Cu Cu Cu Cu Cu Cu Cu Cu Cu Cu Cu Cu Cu Cu Cu Cu Cu Cu Cu Cu Ta", "lowest_form_A": [[5.26, 6.21, 0.24], [5.37, 11.35, 0.3], [1.02, 3.48, 0.87], [1.04, 8.43, 1.06], [6.68, 4.68, 1.79], [3.84, 9.62, 1.83], [6.82, 9.65, 1.85], [3.94, 4.65, 1.85], [4.6, 9.84, 22.17], [7.44, 8.48, 22.81], [7.35, 13.24, 23.09], [3.24, 3.05, 23.46], [3.14, 7.98, 23.46], [8.26, 5.86, 23.91], [8.46, 10.73, 23.94], [2.21, 10.49, 0.03], [5.4, 8.66, 0.21], [7.33, 7.24, 1.54], [7.44, 12.09, 1.56], [3.24, 7.19, 1.64], [3.24, 2.31, 1.65], [5.28, 12.27, 22.18], [5.28, 7.36, 22.19], [1.08, 7.25, 22.24], [1.07, 2.35, 22.29], [2.49, 5.52, 24.07], [1.14, 5.88, 2.4], [1.1, 1.11, 2.41], [5.36, 12.13, 3.07], [5.33, 7.3, 3.09], [8.28, 13.34, 3.76], [8.28, 8.44, 3.78], [2.45, 3.54, 3.83], [2.46, 8.41, 3.83], [5.38, 4.74, 4.46], [5.39, 9.61, 4.47], [1.13, 1.24, 5.21], [1.15, 6.1, 5.22], [6.77, 7.3, 5.87], [6.75, 12.18, 5.88], [4.04, 7.26, 5.88], [4.05, 2.4, 5.89], [1.16, 8.46, 6.5], [1.16, 3.58, 6.53], [5.42, 4.91, 7.29], [5.4, 9.89, 7.34], [8.33, 11.02, 7.99], [8.37, 6.17, 7.89], [2.52, 10.99, 7.97], [2.51, 6.07, 7.99], [5.43, 7.29, 8.62], [5.47, 12.26, 8.84], [1.18, 8.65, 9.32], [1.19, 3.79, 9.33], [6.75, 9.83, 9.88], [6.9, 5.05, 9.8], [3.82, 9.65, 10.01], [4.03, 4.86, 10.01], [1.24, 6.24, 10.97], [1.2, 1.39, 11.02], [5.1, 11.14, 11.6], [5.32, 6.67, 11.4], [0.13, 8.8, 11.84], [0.22, 3.94, 11.84], [3.14, 8.06, 12.38], [3.13, 3.27, 12.45], [7.46, 11.23, 12.79], [7.36, 6.18, 13.03], [1.76, 9.89, 13.81], [4.45, 5.08, 13.95], [1.75, 5.06, 13.88], [4.45, 9.83, 13.97], [7.32, 8.75, 14.47], [7.26, 13.53, 14.43], [3.05, 2.43, 15.24], [3.11, 7.34, 15.16], [0.18, 1.29, 15.81], [0.18, 6.18, 15.81], [5.98, 11.05, 15.96], [5.99, 6.19, 15.93], [3.07, 9.82, 16.56], [3.09, 4.99, 16.53], [7.32, 13.39, 17.28], [7.33, 8.52, 17.29], [1.71, 7.34, 17.91], [1.72, 2.45, 17.91], [4.42, 7.35, 18.0], [4.43, 12.24, 18.02], [7.34, 6.17, 18.6], [7.35, 11.05, 18.6], [3.08, 9.72, 19.36], [3.1, 4.84, 19.38], [0.18, 3.6, 20.0], [0.2, 8.49, 20.01], [6.02, 3.67, 20.06], [6.01, 8.55, 20.07], [3.11, 7.38, 20.68], [3.11, 2.49, 20.69], [7.36, 5.94, 21.39], [7.38, 10.93, 21.4], [1.72, 4.74, 21.91], [1.74, 9.66, 21.92], [4.54, 4.93, 22.09], [7.47, 6.06, 3.74], [7.51, 10.94, 3.8], [3.26, 6.01, 3.81], [3.25, 10.9, 3.83], [7.52, 4.86, 5.83], [7.52, 9.75, 5.88], [3.29, 9.71, 5.9], [3.28, 4.82, 5.9], [7.58, 13.41, 7.92], [7.54, 8.54, 7.94], [3.28, 8.49, 7.95], [3.31, 3.62, 8.0], [3.31, 2.41, 10.18], [3.3, 7.25, 10.09], [7.52, 7.44, 10.18], [7.55, 12.19, 10.2], [6.28, 8.98, 12.15], [1.05, 7.4, 13.65], [1.04, 2.5, 13.64], [5.23, 7.43, 13.77], [5.14, 12.16, 13.88], [0.92, 8.58, 15.8], [0.93, 3.71, 15.83], [5.2, 8.58, 15.95], [5.19, 3.71, 15.94], [0.95, 9.77, 17.91], [0.98, 4.9, 17.92], [5.21, 4.92, 18.0], [5.21, 9.8, 18.01], [0.97, 1.22, 20.01], [0.97, 6.1, 20.0], [5.23, 6.14, 20.07], [5.24, 11.0, 20.08], [5.86, 3.94, 11.9]], "top_of_the_easiest_route_A": [[5.26, 6.21, 0.24], [5.37, 11.35, 0.3], [1.02, 3.48, 0.87], [1.04, 8.43, 1.06], [6.68, 4.68, 1.79], [3.84, 9.62, 1.83], [6.82, 9.65, 1.85], [3.94, 4.65, 1.85], [4.6, 9.84, 22.17], [7.44, 8.48, 22.81], [7.35, 13.24, 23.09], [3.24, 3.05, 23.46], [3.14, 7.98, 23.46], [8.26, 5.86, 23.91], [8.46, 10.73, 23.94], [2.21, 10.49, 0.03], [5.4, 8.66, 0.21], [7.33, 7.24, 1.54], [7.44, 12.09, 1.56], [3.24, 7.19, 1.64], [3.24, 2.31, 1.65], [5.28, 12.27, 22.18], [5.28, 7.36, 22.19], [1.08, 7.25, 22.24], [1.07, 2.35, 22.29], [2.49, 5.52, 24.07], [1.12, 5.88, 2.38], [1.08, 1.11, 2.4], [5.35, 12.13, 3.07], [5.32, 7.3, 3.08], [8.25, 13.33, 3.75], [8.25, 8.43, 3.79], [2.41, 3.54, 3.81], [2.43, 8.42, 3.8], [5.34, 4.74, 4.45], [5.37, 9.61, 4.45], [1.08, 1.24, 5.19], [1.11, 6.08, 5.22], [6.71, 7.28, 5.88], [6.7, 12.15, 5.85], [4.0, 7.26, 5.84], [4.0, 2.41, 5.87], [1.1, 8.46, 6.4], [1.11, 3.56, 6.54], [5.33, 4.92, 7.28], [5.4, 9.79, 7.26], [8.26, 10.99, 7.97], [8.28, 6.12, 7.93], [2.47, 10.99, 7.95], [2.41, 6.13, 7.89], [5.4, 7.3, 8.58], [5.35, 12.13, 8.61], [1.09, 8.68, 9.07], [1.15, 3.7, 9.36], [6.81, 9.84, 9.99], [6.78, 4.96, 9.9], [4.14, 9.84, 9.82], [3.83, 4.98, 9.96], [0.49, 4.58, 11.85], [1.11, 1.12, 10.78], [5.42, 12.93, 11.33], [5.36, 6.74, 11.3], [0.89, 7.98, 11.49], [2.9, 3.72, 12.17], [3.66, 8.67, 12.18], [3.3, 1.34, 12.5], [7.2, 11.33, 12.54], [7.51, 6.22, 12.87], [1.28, 9.72, 13.58], [4.77, 4.98, 13.7], [1.86, 4.96, 14.28], [5.19, 9.9, 13.88], [7.48, 8.49, 14.58], [7.32, 13.55, 14.39], [3.16, 2.44, 15.26], [3.1, 7.33, 15.0], [0.26, 1.26, 15.84], [0.15, 6.16, 16.02], [6.0, 11.12, 16.03], [6.06, 6.19, 15.9], [3.13, 9.82, 16.49], [3.15, 5.05, 16.65], [7.37, 13.42, 17.26], [7.35, 8.52, 17.36], [1.76, 7.34, 17.95], [1.78, 2.43, 17.99], [4.47, 7.36, 17.99], [4.47, 12.26, 17.99], [7.38, 6.16, 18.6], [7.37, 11.05, 18.61], [3.12, 9.71, 19.36], [3.14, 4.85, 19.41], [0.2, 3.59, 20.03], [0.22, 8.49, 20.01], [6.04, 3.67, 20.06], [6.02, 8.55, 20.08], [3.13, 7.38, 20.7], [3.12, 2.49, 20.71], [7.38, 5.93, 21.38], [7.39, 10.93, 21.41], [1.72, 4.74, 21.93], [1.76, 9.65, 21.93], [4.55, 4.92, 22.09], [7.44, 6.05, 3.74], [7.5, 10.92, 3.8], [3.22, 6.02, 3.79], [3.22, 10.91, 3.81], [7.46, 4.85, 5.82], [7.49, 9.71, 5.88], [3.24, 9.72, 5.86], [3.22, 4.82, 5.86], [7.44, 13.41, 7.9], [7.52, 8.5, 7.99], [3.26, 8.51, 7.88], [3.22, 3.66, 7.97], [3.27, 2.38, 10.13], [3.19, 7.47, 10.02], [7.54, 7.33, 10.28], [7.44, 12.27, 10.1], [6.69, 8.79, 12.23], [0.76, 7.18, 13.78], [1.16, 2.51, 13.62], [5.25, 7.38, 13.69], [5.21, 12.3, 13.68], [1.02, 8.58, 15.8], [1.01, 3.63, 15.97], [5.24, 8.57, 15.91], [5.24, 3.76, 15.85], [1.01, 9.75, 17.92], [1.01, 4.88, 18.02], [5.26, 4.92, 17.99], [5.22, 9.79, 18.01], [1.0, 1.21, 20.02], [0.99, 6.11, 20.05], [5.26, 6.14, 20.07], [5.25, 11.0, 20.08], [2.86, 6.24, 12.28]]}, "notes_on_the_results": {"doubts": ["For Ta in place of Cu, with one Cu vacancy, at the boundary: its route along [1-10] passes a form with an atom on another element's site, and such routes weren't sought systematically.", "For Ta in place of Cu, with one Cu vacancy, at the boundary: its route along [11-1] passes a form with an atom on another element's site, and such routes weren't sought systematically.", "For Ta in place of Cu, with one Cu vacancy, at the boundary: its highest hop along [1-10] moves 6 atoms at once, by 9.8 Å in all, in a cell only 9.8 Å wide, so its barrier may depend on that width.", "For Ta in place of Cu, with one Cu vacancy, at the boundary: its highest hop along [11-1] moves 6 atoms at once, by 9.8 Å in all, in a cell only 9.8 Å wide, so its barrier may depend on that width.", "For Ta in place of Cu, with one Cu vacancy, in the perfect crystal: its lowest form has an atom on another element's site, and might come apart. Such forms weren't sought systematically, so other cells may have one that was missed. In r²SCAN, at the relaxations' settings, it lies 0.67 eV under the lowest relaxed form with none, from which its barriers would be that much lower.", "For Ta in place of Cu, with one Cu vacancy, in the perfect crystal: its route in any direction passes a form with an atom on another element's site, and such routes weren't sought systematically.", "For Ta in place of Cu, with one Cu vacancy, in the perfect crystal: its highest hop in any direction moves 4 atoms at once, by 7.9 Å in all, in a cell only 9.6 Å wide, so its barrier may depend on that width."]}, "run_times": ["search for forms and paths on the learned potential PET-MAD, 3 runs (95 to 137 atoms): 22 to 9,319 s each on 16 vCPUs (AMD EPYC, AMD EPYC 9755).", "r²SCAN relaxations of forms, paths and saddles in the DFT code, 27 runs (95 to 137 atoms): 11 to 300 s each on one H100.", "force constants on the learned potential PET-MAD, from which DFT's optimiser starts, 22 runs (95 to 137 atoms): 26 to 240 s each on 8 vCPUs (AMD EPYC, AMD EPYC 9755, Intel Xeon).", "search for forms and paths on the learned potential PET-MAD, 19 runs (95 to 137 atoms): 2 to 2,097 s each on 8 vCPUs (AMD EPYC, AMD EPYC 9755, Intel Xeon).", "r²SCAN single point, with a search for lower electronic states, in the DFT code, 10 runs (95 to 137 atoms): 20 to 32 s each on one H100.", "PBEsol stresses of the perfect crystal, for its lattice, in the DFT code (6 atoms): 51 s on 16 vCPUs (AMD EPYC).", "PBEsol single point, with a search for lower electronic states, in the DFT code, 6 runs (95 to 137 atoms): 15 to 22 s each on one H100.", "RPBE stresses of the perfect crystal, for its lattice, in the DFT code (6 atoms): 49 s on 16 vCPUs (AMD EPYC).", "RPBE single point, with a search for lower electronic states, in the DFT code, 7 runs (95 to 138 atoms): 16 to 25 s each on one H100.", "r²SCAN single point, with a search for lower electronic states, in the DFT code (138 atoms): 25 s on one H200.", "PBEsol single point, with a search for lower electronic states, in the DFT code (138 atoms): 15 s on one H200.", "r²SCAN relaxations of forms, paths and saddles in the DFT code, 7 runs (95 atoms): 352 to 2,697 s each on 8 vCPUs (AMD EPYC 9755).", "r²SCAN single point, with a search for lower electronic states, in the DFT code (96 atoms): 247 s on 8 vCPUs (AMD EPYC).", "PBEsol single point, with a search for lower electronic states, in the DFT code (96 atoms): 120 s on 8 vCPUs (AMD EPYC).", "RPBE single point, with a search for lower electronic states, in the DFT code (96 atoms): 129 s on 8 vCPUs (AMD EPYC)."]}